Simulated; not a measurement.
{"formula": "Na2UZr2S6", "space_group": "C2/m", "property": "band gap", "method": {"name": "HSE06, without phonons or spin–orbit coupling", "program": "dft", "known_error": "In our tests HSE06 left no gap in two magnets that are measured to have one of about 1 eV or more."}, "notes": ["The calculation keeps the crystal's symmetry, so it could miss a gap that needs orbitals or charges to order, or atoms to pair.", "The remaining notes are on the crystal's structure and ground state.", "A partly filled 5f shell has several states in r²SCAN, and a calculation can end in one that is up to 0.1 eV per atom above the lowest, with another gap and another ranking of the magnetic orders. In our tests, r²SCAN's volumes for metals with moments on uranium ran from 4% too small to 7% too large.", "DFT can miss strong correlation in the 5f bands of uranium, so the real states at the Fermi level may be quite different.", "r²SCAN can give a metal moments that are too large, or that the real one lacks, and can choose the wrong order."], "caution": "Some of these results are doubtful; see the notes after them.", "values": {"band_gap_eV": 0.0}, "structure": {"cell": {"a": 6.528, "b": 11.431, "c": 7.112, "beta": 107.7}, "sites": [["Na", "4g", 0, 0.1644, 0], ["U", "2c", 0, 0, 0.5], ["Zr", "4h", 0, 0.334, 0.5], ["S", "4i", 0.2771, 0, 0.2759], ["S", "8j", 0.2464, 0.1761, 0.7223]], "relaxed_in": "r²SCAN", "starting_structure": "a calculated one from the Alexandria database"}, "ground_state": {"method": "r²SCAN", "program": "dft", "energy_above_hull_meV_per_atom": 34, "band_gap_eV": 0.0, "band_gap_with_spin_orbit_eV": 0.0, "magnetic_order": "ferromagnetic", "kind_of_order_is_decided_in_this_method": false}, "notes_on_the_results": {"notes": ["It isn't counted as a half-metal in HSE06: the minority spin has a gap of 2.66 eV, but the Fermi level lies at or beyond its upper edge.", "HSE06's state is the lower of two that were found with the d or f orbitals filled differently, by 1 meV per atom.", "The remaining notes are on the crystal's structure and ground state.", "The ground state's moments on uranium are the spins alone, without the orbital moments that spin–orbit coupling brings. The real moments on uranium, and their order, may be quite different, and in many such metals they vanish.", "The magnetic order is undecided, since the lowest states are too close to rank with confidence."]}, "run_times": {"this_property": ["HSE06 single point with band energies, 3 runs (11 atoms, 4×4×4 k-mesh, bands at 5 k-points, spin-polarised): 5.4 to 10 min each on 16 vCPUs (Intel Xeon), summing to 23 min.", "PBEsol+U single point, 5 runs (11 atoms, 18 k-points, spin-polarised): 12 s to 1.9 min each on 4 vCPUs (Intel Xeon), summing to 4.2 min.", "PBEsol+U search for the lowest filling of the orbitals (11 atoms, 18 k-points, spin-polarised, light settings): 13 s on 4 vCPUs (AMD EPYC).", "HSE06 single point with band energies, with its SCF unconverged, 2 runs (11 atoms, 4×4×4 k-mesh, bands at 5 k-points, spin-polarised): 2.6 min each on 16 vCPUs (Intel Xeon).", "Together these used 7.8 vCPU-hours."]}}